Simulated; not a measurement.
{"formula": "SrAl7", "space_group": "Fm-3m", "property": "relaxed structure and formation energy", "method": {"name": "r²SCAN", "program": "dft", "known_error": "On alloys and other crystals with few anions or none in our tests, it missed measured formation enthalpies by 0.05 eV per atom and volumes by 1.5% on average. Its competing phases and elements may have used any of our builds. Put on one zero, their energies agreed within 0.13 meV per atom in nine of ten, but about one magnetic run in fifty ended in another state."}, "notes": ["A learned potential took the relaxation's first steps, and DFT finished it. No distortion of lower symmetry was looked for, except any that an order of spins or orbitals brings, so the crystal may be unstable against one.", "The hull is built from a list of measured and predicted phases of these elements, in the same method. Most of those were relaxed by a learned potential and then loosely by DFT, which in a few left the potential's cell as it was.", "The states at the Fermi level are averaged over about 0.1 eV.", "A label such as Al1 counts that element's sites, in the structure's order.", "The formation energy is relative to fcc Sr (ferromagnetic in r²SCAN, unlike the real metal; the moments lower that metal by about 8 meV per Sr atom) and fcc Al.", "Our list of phases has no other structure of this formula, so none was compared."], "structure": {"cell": {"a": 8.481}, "sites": [["Sr", "4a", 0, 0, 0], ["Al", "4b", 0.5, 0.5, 0.5], ["Al", "24d", 0, 0.25, 0.25]], "relaxed_in": "r²SCAN", "before_relaxation": {"source": "a guess, made by putting other elements into a known structure and scaling its cell", "space_group": "Fm-3m", "cell": {"a": 8.427}, "sites": [["Sr", "4a", 0, 0, 0], ["Al", "4b", 0.5, 0.5, 0.5], ["Al", "24d", 0, 0.25, 0.25]]}}, "values": {"formation_energy_eV_per_atom": 0.158, "energy_above_hull_meV_per_atom": 321, "cohesive_energy_eV_per_atom": 3.21, "band_gap_eV": 0.0, "states_at_fermi_level_per_eV_per_atom": 0.29, "unenhanced_sommerfeld_coefficient_mJ_per_K2_per_mol_of_atoms": 0.69, "density_g_per_cm3": 3.01, "volume_Å3_per_atom": 19.06, "magnetic_order": "none", "dimensions_of_bonding": 3, "is_polar": false, "nearest_neighbours_Å": {"Al–Al": 3.0, "Sr–Al": 3.0}, "neighbours": {"Sr": "12 Al at 3.00 Å [cuboctahedron]", "Al1": "12 Al at 3.00 Å [cuboctahedron]", "Al2": "2 Sr at 3.00 Å and 10 Al at 3.00 Å [cuboctahedron]"}, "lowest_mixture_of_other_formulas": [{"formula": "SrAl4", "space_group": "I4/mmm", "share_of_atoms": 0.625, "formation_energy_eV_per_atom": -0.26, "structure_is_from": "the Materials Project"}, {"formula": "Al", "share_of_atoms": 0.375}], "energy_above_that_mixture_meV_per_atom": 321}, "notes_on_the_results": {"notes": ["No moments survive from a start with parallel spins. The first, coarse run had moments, which died in the relaxation."]}, "run_times": {"relaxation_and_ground_state": ["The learned potential PET-MAD, first guess at the structure, which DFT may not use (8 atoms): 11 s on 4 vCPUs (Intel Xeon).", "r²SCAN single point, 3 runs (8 atoms): from 4 s (6×6×6 k-mesh, light settings) to 7 s (4×4×4 k-mesh, spin-polarised) on 4 vCPUs (AMD EPYC), summing to 16 s.", "r²SCAN relaxation, 2 runs (8 atoms, 6×6×6 k-mesh, spin-polarised, 5 steps): 13 to 15 s each on 4 vCPUs (AMD EPYC).", "r²SCAN relaxation (8 atoms, 9×9×9 k-mesh, 4 steps): 5 s on 16 vCPUs (AMD EPYC).", "r²SCAN single point with band energies (8 atoms, 7×7×7 k-mesh, bands at 68 k-points): 9 s on 4 vCPUs (AMD EPYC).", "Together these used 5.6 vCPU-minutes."]}}